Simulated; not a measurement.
{"step": "BBr* → B* + Br*", "face": "Mo(110)", "about": "Part of a network of reactions for the thermal atomic layer deposition of Mo on itself. The slab was cut from the crystal at rev-vdW-DF2's lattice (a = 3.149 Å), and is 6.7 Å thick, with its lowest 50% of atoms held. In rev-vdW-DF2's tests of this slab with Cl, CO and an adatom, a finer k-mesh than the energies' moved an energy of adsorption by up to 0.03 eV (1.5%), a wider cell (where the site was the same) by 0.02 eV (0.8%), and more held layers by 0.02 eV (0.9%), where the percentages are of those energies' mean size. ", "method": "Plane-wave PAW DFT in our DFT code. rev-vdW-DF2 made the structures and vibrations, from starts that learned potentials proposed, and r²SCAN+rVV10, optB88-vdW and RPBE are single points on those structures. optB88-vdW is close kin to rev-vdW-DF2, so their agreement shows little, and RPBE has no dispersion, so it binds large fragments too weakly. A star marks what is adsorbed. Each fragment is alone in its cell on a clean face, where a film that grows is crowded and rough. Energies are electronic, with no zero-point energy unless they say so. The slab is Mo64, with its lowest 32 atoms held, in a cell of 1.12 nm² by 22.5 Å, with a dipole correction. Its k-mesh is 2×2 shifted for structures and 3×3 for energies, which are extrapolated from a Gaussian smearing of 0.2 eV. Each energy had a search for lower electronic states. rev-vdW-DF2's also tested for a magnet, and the other methods have spin only where it found one. Wavenumbers are with the slab held still, so by the reduced mass the stretch of a bond to one of its atoms is too low, by up to about half where that atom is much the lighter. Reactants and products are each at their lowest found, and apart, from runs that aren't among those timed here. Atoms count as bonded within 1.22 times the sum of their covalent radii plus 0.1 Å, and hollows of different stacking aren't told apart.", "search": "The learned potential PET-MAD began 18 scans and 40 guesses with the bonds half made, and refined the lowest, which it also tried at 24 other places. Another learned potential climbed from 32 copies of the lowest tops. DFT tried 2 of the lowest paths, and a lower one may exist. Moves between sites and conformers are taken to be faster than the step. One calculator jumped between all these structures, which is the likely cause of any warning on its trajectory's energy.", "known_errors": ["Against 15 barriers of small molecules on Ru, Rh, Ir and NiAl, derived from measurements (three are those of functionals that match molecular beams, one of them RPBE), the mean absolute error was 0.41 eV (46% of the mean size) in rev-vdW-DF2, 0.50 (55%) in r²SCAN+rVV10, 0.35 (39%) in optB88-vdW and 0.16 (18%) in RPBE. On average rev-vdW-DF2 put the 7 from the gas 0.56 eV (77%) too low, the 5 splittings on the surface 0.29 eV (31%) too low and the 3 recombinations 0.28 eV (22%) too high. In rev-vdW-DF2, 29 differences between them of over 0.2 eV (0.87 on average) were 58% off, and 86% had the right sign. So rev-vdW-DF2 missed our pass mark (0.2 eV and 25%, with differences under 50% off and 85% right in sign). RPBE met it. Trends between faces are barely tested. No measured case had a halogen, a precursor or a large ligand, or was on Mo or a silicide.", "A random 162 steps were searched again on PET-MAD alone, about three times as hard and from another seed. In rev-vdW-DF2 its top was over 0.1 eV lower (about 14% of a typical barrier) in 24, and that much higher in 11. Only 10 of the lower ones were converged saddles that lead to the products, and those were at most 0.5 eV lower.", "As a test of the program alone, VASP made r²SCAN+rVV10 single points on the same structures for 1099 steps of smaller fragments without spin. Its barriers differed from our DFT code's by a mean 0.004 eV (0.6% of their mean size), and by at most 0.03."], "outcome": "The top is a saddle that was converged on DFT's forces, with a negative curvature along its mode. DFT relaxations from its two sides gave the structures before and after it. Those could stop at 0.05 eV/Å, so either may be a shelf and no true minimum.", "top_above_the_reactants_eV": {"rev-vdW-DF2": 0.07, "r²SCAN+rVV10": 0.04, "optB88-vdW": 0.1, "RPBE": 0.19, "range": "0.15 eV, of values near zero (0.06 eV without RPBE)"}, "reaction_energy_eV": {"rev-vdW-DF2": -0.89, "r²SCAN+rVV10": -1.01, "optB88-vdW": -0.88, "RPBE": -0.74, "range": "0.27 eV, 31% of their mean size (0.13 eV without RPBE)", "signs": "agree"}, "rates": {"about": "By transition-state theory, at kT/h over the highest in free energy of the top and the two sides, with no tunnelling, diffusion or count of equivalent paths. Where two fragments meet, a constant is per site, and is to be multiplied by both coverages. The adsorbate's atoms vibrate harmonically on a rigid slab, with imaginary modes and those under 50 cm⁻¹ raised to that, which understates the entropy of what is loosely bound.", "°C": [200, 300, 400], "forward": {"rev-vdW-DF2_zero_point_change_to_the_top_eV": -0.01, "rev-vdW-DF2_prefactor_over_the_top_at_300_°C_per_s": "1.2e+12", "log10_rate_constant_per_s": {"rev-vdW-DF2": [11.5, 11.6, 11.7], "r²SCAN+rVV10": [11.8, 11.9, 11.9], "optB88-vdW": [11.1, 11.3, 11.4], "RPBE": [10.2, 10.5, 10.8], "range": [1.6, 1.4, 1.1], "range_without_RPBE": [0.7, 0.6, 0.5]}}, "backward": {"rev-vdW-DF2_zero_point_change_to_the_top_eV": -0.02, "rev-vdW-DF2_prefactor_over_the_top_at_300_°C_per_s": "4.0e+12", "log10_rate_constant_per_s": {"rev-vdW-DF2": [2.6, 4.3, 5.6], "r²SCAN+rVV10": [1.5, 3.5, 4.9], "optB88-vdW": [2.3, 4.1, 5.4], "RPBE": [2.8, 4.5, 5.7], "range": [1.3, 1.0, 0.8], "range_without_RPBE": [1.1, 0.8, 0.7]}}}, "in_rev-vdW-DF2": {"apart": {"BBr*": "B to 4 Mo; Br to 1 Mo", "B*": "B to 4 Mo", "Br*": "Br to 3 Mo"}, "along_the_path": {"before": {"eV_against_the_top_on_the_structures_mesh": -0.03, "parting_B1–Br2_Å": 2.06, "bonded": "B to 4 Mo; Br to 2 Mo"}, "top": {"eV_against_the_top_on_the_structures_mesh": 0.0, "parting_B1–Br2_Å": 2.24, "bonded": "B to 4 Mo; Br to 3 Mo"}, "after": {"eV_against_the_top_on_the_structures_mesh": -0.5, "parting_B1–Br2_Å": 3.13, "bonded": "B to 5 Mo; Br to 3 Mo"}}, "at_the_top": {"bonds_to_the_slab_Å": {"B1–Mo(s)": [2.1, 2.14, 2.39, 2.56], "Br2–Mo(s)": [2.73, 2.79, 3.13]}, "own_bonds_Å": {"B1–Br2": 2.24}, "bader_charge_e": -0.89, "bader_charges_e": {"B1": -0.48, "Br2": -0.41}, "work_function_eV": {"clean": 4.84, "with_it": 4.74}, "d_band_centre_of_the_bonded_atoms_when_clean_eV": -0.21, "largest_move_of_a_slab_atom_Å": 0.15, "wavenumbers_cm-1": "71i 67 138 256 444 544", "structure_Å": "B1 0.00 0.00 1.25; Br2 0.33 -1.92 2.37; Mo(s) -1.73 1.18 0.10; Mo(s) -0.98 -1.45 0.02; Mo(s) 1.05 1.31 0.00; Mo(s) 1.83 -1.35 0.08; Mo(s) 0.09 -3.97 0.01"}}, "run_times": ["a search for a fragment's poses with the learned potential PET-MAD (66 atoms): 79 s on 16 vCPUs (AMD EPYC).", "a search for a step's saddles with the learned potential PET-MAD (66 atoms): 237 s on 16 vCPUs (AMD EPYC).", "rev-vdW-DF2 search for a saddle and its ends in our DFT code, with the learned potential PET-MAD choosing the steps, 2 runs (66 atoms): 376 to 943 s each on 16 vCPUs (AMD EPYC, Intel Xeon).", "rev-vdW-DF2 relaxation of a slab in our DFT code (64 atoms): 29 s on 16 vCPUs (AMD EPYC).", "rev-vdW-DF2 single point on a slab in our DFT code, with a search for lower electronic states, 3 runs (64 to 66 atoms): 19 to 242 s each on 16 vCPUs (AMD EPYC).", "r²SCAN+rVV10 single point on a slab in our DFT code, with a search for lower electronic states, 2 runs (64 to 66 atoms): 123 to 259 s each on 16 vCPUs (AMD EPYC).", "optB88-vdW single point on a slab in our DFT code, with a search for lower electronic states, 2 runs (64 to 66 atoms): 37 to 47 s each on 16 vCPUs (AMD EPYC).", "RPBE single point on a slab in our DFT code, with a search for lower electronic states, 2 runs (64 to 66 atoms): 32 to 61 s each on 16 vCPUs (AMD EPYC, Intel Xeon).", "searches for saddles and their ends with a learned potential, and not DFT (66 atoms): 4 s on one shared H100.", "rev-vdW-DF2 force constants of an adsorbate by finite differences in our DFT code (66 atoms): 517 s on 16 vCPUs (Intel Xeon)."]}